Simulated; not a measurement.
{"material": "BaAuSn3", "space_group": "I4mm (107)", "method": "Plane-wave PAW DFT in our DFT code, on a perfect, fully ordered crystal, which may really be disordered, or stable only at another pressure or temperature. The main method, r²SCAN, relaxed it at 0 K within its space group, and searched its primitive cell for a lower electronic or magnetic state. Its Fermi surface is in r²SCAN, PBEsol, LAK (the meta-GGA of Lebeda, Aschebrock and Kümmel), HSE06 and r²SCAN with spin–orbit coupling, all from that structure and any moments, with no further search. Spin–orbit coupling is left out unless it's named. The interpolated bands were cut into sheets at a row of energies, for a thermal mean at 295 K, and Chambers's formula was summed over the electrons' semiclassical orbits on them, without magnetic breakdown. Except in any section on phonons, the scattering isn't calculated. Every state is assumed to have either the same mean free path λ or the same relaxation time, whose size then cancels from the weak-field Hall coefficient. In r²SCAN with spin–orbit coupling the sheets are the program's coarser ones, since the run with the usual ones failed. The Hall tensors for assumed scattering in r²SCAN with spin–orbit coupling, at 295 K, and any bands' parts of them, come instead from further runs, in which our own code summed the weak-field limit of Chambers's formula over the sheets' triangles, with no orbits. Those sheets were cut at the usual accuracy, though in r²SCAN with spin–orbit coupling without the program's optional refinement.", "definitions": "The Hall tensor R is that of E = (R B) × J, and is negative for electrons. Its mean is a third of its trace. The Hall density is 1/|eR|, from that mean, and counts the carriers only for a single round pocket. ρλ is the resistivity times an equal path, and its mean is that of the mean conductivity. The Hall mobility is the size of the mean R over the mean resistivity, so in an anisotropic metal it mixes directions. It's left out where the anisotropy is extreme, or puts it above the mobility for every choice of axes. The ballistic conductance is per area of the named plane. x lies along a, y in the plane of a and b, and z at right angles to both.", "tests": "Our tests, as shares of a Hall tensor's largest component (or of 0.5e-10 m³/C, if that is more), for assumed scattering: in the main method, finer meshes and sheets moved about 4,000 metals' tensors at 0 K by a median 0.3%, about one in 100 by over 10%, and the worst by 56%. Our own sum over the triangles stands in for the orbits where the usual sheets failed, where ρλ differs over tenfold between directions, or where the tensors at 0 and 295 K lie very far apart. In PBEsol, VASP with BoltzTraP2 repeated 131 cells of up to 8 atoms within a median 2.5% for equal paths and 5% for equal times, though a tenth were over about 20% off, and the worst 73%. The finer settings moved the mean transverse magnetoresistance at 100 T nm by a median 0.3% of itself and up to 20%, where it's over 0.001%. HSE06's k-mesh is twice as coarse as the others', and neither it nor the phonons' meshes were tested.", "lab_check": "Our Hall coefficients missed their lab check, which was fixed beforehand for equal paths. In 15 nonmagnetic compounds at room temperature, two of them silicides and none an aluminide, the main method's differed from the measured ones by a median 59%, with one sign wrong, and 5 of 14 elements' signs were wrong too. For equal times the compounds' differed by 57%, with no sign wrong. With the phonons' own scattering they differed by 39%, with no sign wrong, in the 14 that gave a value. Most of the measurements are of films or were read off figures, and three doubtful ones were left out. Other studies of three of our worst misses, which we looked for only afterwards, differ from those used by up to tenfold and lie nearer to ours, so these figures may overstate our errors up to twofold.", "series": ["Crystals in I4mm with 1 Ba, 1+2 Sn and 1 X in the primitive cell: Hall coefficients"], "doubts": ["Some of these results are doubtful; see the notes after them."], "with_the_phonons'_scattering": "Its phonons weren't calculated, so its stability is unchecked too.", "Hall_coefficient_at_295_K_for_assumed_scattering_1e-10_m3_C": {"r²SCAN": {"equal_mean_free_paths": {"field along a": 13.6, "field along c": 7.58, "mean": 11.6}, "equal_relaxation_times": {"field along a": 9.31, "field along c": 7.71, "mean": 8.78}}, "PBEsol": {"equal_mean_free_paths": {"field along a": 11.7, "field along c": 5.77, "mean": 9.74}, "equal_relaxation_times": {"field along a": 8.75, "field along c": 7.32, "mean": 8.28}}, "LAK": {"equal_mean_free_paths": {"field along a": 14.5, "field along c": 8.89, "mean": 12.7}, "equal_relaxation_times": {"field along a": 9.46, "field along c": 7.94, "mean": 8.95}}, "HSE06": {"equal_mean_free_paths": {"field along a": 15.1, "field along c": 8.56, "mean": 12.9}, "equal_relaxation_times": {"field along a": 9.68, "field along c": 7.91, "mean": 9.09}}, "r²SCAN with spin–orbit coupling": {"equal_mean_free_paths": {"field along a": 14.5, "field along c": 8.63, "mean": 12.5}, "equal_relaxation_times": {"field along a": 9.25, "field along c": 8.17, "mean": 8.89}}}, "its_mean_for_equal_paths": {"sign": "All 5 methods with a value have it positive, though they share that assumption.", "range_across_methods_1e-10_m3_C": 3.16, "as_percent_of_their_mean_size": 27.0}, "from_that_mean": {"r²SCAN": {"sign": "as of holes", "Hall_density_1e22_per_cm3": 0.538, "Hall_density_per_atom": 0.154, "Hall_mobility_for_each_nm_of_path_cm2_V_s": 4.55}, "PBEsol": {"sign": "as of holes", "Hall_density_1e22_per_cm3": 0.641, "Hall_density_per_atom": 0.183, "Hall_mobility_for_each_nm_of_path_cm2_V_s": 4.09}, "LAK": {"sign": "as of holes", "Hall_density_1e22_per_cm3": 0.493, "Hall_density_per_atom": 0.141, "Hall_mobility_for_each_nm_of_path_cm2_V_s": 4.85}, "HSE06": {"sign": "as of holes", "Hall_density_1e22_per_cm3": 0.482, "Hall_density_per_atom": 0.138, "Hall_mobility_for_each_nm_of_path_cm2_V_s": 4.99}, "r²SCAN with spin–orbit coupling": {"sign": "as of holes", "Hall_density_1e22_per_cm3": 0.498, "Hall_density_per_atom": 0.143, "Hall_mobility_for_each_nm_of_path_cm2_V_s": 4.69}}, "by_band_in_r²SCAN_for_equal_paths": {"about": "The bands near the Fermi level, upwards in energy, but for those with next to no part. Two that a screw axis sticks together on a face of the zone count as one.", "bands": [{"percent_of_the_conductivity": 16.8, "part_of_the_mean_Hall_coefficient_1e-10_m3_C": 6.38}, {"percent_of_the_conductivity": 80.9, "part_of_the_mean_Hall_coefficient_1e-10_m3_C": 6.82}, {"percent_of_the_conductivity": 2.2, "part_of_the_mean_Hall_coefficient_1e-10_m3_C": -1.59}]}, "magnetoresistance": {"about": "The rise of the resistivity in a field, in % and to no finer than 0.001, for equal paths. It depends only on the field times the path. A mean is over fields and currents along x, y and z. These values have no lab check.", "transverse_mean": {"r²SCAN": {"100 T nm": 1.3, "1000 T nm": 23.0}, "PBEsol": {"100 T nm": 1.9, "1000 T nm": 30.0}, "LAK": {"100 T nm": 1.3, "1000 T nm": 23.0}, "HSE06": {"100 T nm": 1.2, "1000 T nm": 22.0}, "r²SCAN with spin–orbit coupling": {"100 T nm": 1.0, "1000 T nm": 19.0}}, "longitudinal_mean": {"r²SCAN": {"100 T nm": 0.36, "1000 T nm": 3.7}, "PBEsol": {"100 T nm": 0.68, "1000 T nm": 5.9}, "LAK": {"100 T nm": 0.38, "1000 T nm": 3.8}, "HSE06": {"100 T nm": 0.34, "1000 T nm": 3.6}, "r²SCAN with spin–orbit coupling": {"100 T nm": 0.26, "1000 T nm": 2.9}}, "in_r²SCAN_at_100_T_nm": {"field along x": {"current along x": 0.17, "current along y": 0.82, "current along z": 1.5}, "field along y": {"current along x": 0.82, "current along y": 0.17, "current along z": 1.5}, "field along z": {"current along x": 1.7, "current along y": 1.7, "current along z": 0.76}}}, "Fermi_surface": {"r²SCAN": {"rho_lambda_1e-16_ohm_m2": {"along a": 19.0, "along c": 82.7, "mean": 25.5}, "mean_speed_1e5_m_s": 10.5, "ballistic_conductance_1e15_S_m2": {"(001)": 0.122, "(100)": 0.356, "(110)": 0.348, "(101)": 0.328, "(111)": 0.336}}, "PBEsol": {"rho_lambda_1e-16_ohm_m2": {"along a": 17.7, "along c": 77.8, "mean": 23.8}, "mean_speed_1e5_m_s": 9.45, "ballistic_conductance_1e15_S_m2": {"(001)": 0.134, "(100)": 0.38, "(110)": 0.376, "(101)": 0.351, "(111)": 0.362}}, "LAK": {"rho_lambda_1e-16_ohm_m2": {"along a": 19.4, "along c": 84.3, "mean": 26.1}, "mean_speed_1e5_m_s": 10.7, "ballistic_conductance_1e15_S_m2": {"(001)": 0.119, "(100)": 0.348, "(110)": 0.34, "(101)": 0.321, "(111)": 0.328}}, "HSE06": {"rho_lambda_1e-16_ohm_m2": {"along a": 19.2, "along c": 87.1, "mean": 26.0}, "mean_speed_1e5_m_s": 11.5, "ballistic_conductance_1e15_S_m2": {"(001)": 0.118, "(100)": 0.35, "(110)": 0.344, "(101)": 0.323, "(111)": 0.331}}, "r²SCAN with spin–orbit coupling": {"rho_lambda_1e-16_ohm_m2": {"along a": 20.0, "along c": 82.1, "mean": 26.7}, "mean_speed_1e5_m_s": 10.4, "ballistic_conductance_1e15_S_m2": {"(001)": 0.117, "(100)": 0.34, "(110)": 0.329, "(101)": 0.314, "(111)": 0.318}}}, "at_0_K": {"Hall_coefficient_1e-10_m3_C": {"r²SCAN": {"equal_mean_free_paths": {"field along a": 17.4, "field along c": 9.48, "mean": 14.8}, "equal_relaxation_times": {"field along a": 9.72, "field along c": 7.95, "mean": 9.13}}}, "largest_change_of_a_component_with_finer_meshes_and_sheets_in_r²SCAN": {"equal_mean_free_paths": {"1e-10_m3_C": 0.01, "percent_of_the_largest_component": 0.1}, "equal_relaxation_times": {"1e-10_m3_C": 0.009, "percent_of_the_largest_component": 0.1}}}, "copper_calculated_likewise": {"Hall_coefficient_at_295_K_1e-10_m3_C": {"with_the_phonons'_scattering": {"r²SCAN": -0.399, "PBEsol": -0.389, "RPBE": -0.477}, "equal_mean_free_paths": {"r²SCAN": -0.357, "PBEsol": -0.358, "LAK": -0.35, "HSE06": -0.375}, "equal_relaxation_times": {"r²SCAN": -0.452, "PBEsol": -0.453, "LAK": -0.444, "HSE06": -0.472}}, "transverse_magnetoresistance_at_100_T_nm_percent": {"r²SCAN": 0.027, "PBEsol": 0.027, "LAK": 0.027, "HSE06": 0.028}}, "structure_in_r²SCAN": {"conventional_cell": {"lengths_A": [5.0592, 5.0592, 11.1832], "angles_deg": [90.0, 90.0, 90.0]}, "primitive_vectors_A": [[-2.5296, 2.5296, 5.5916], [2.5296, -2.5296, 5.5916], [2.5296, 2.5296, -5.5916]], "fractional_sites": [["Ba", 0.9994, 0.9994, 0.0], ["Au", 0.3555, 0.3555, 0.0], ["Sn", 0.5995, 0.5995, 0.0], ["Sn", 0.7482, 0.2482, 0.5], ["Sn", 0.2482, 0.7482, 0.5]]}, "notes_on_the_results": {"doubts": ["In r²SCAN its ρλ differs 4.4-fold between directions, so a polycrystal's Hall coefficient can lie far from this mean."]}, "run_times": ["r²SCAN relaxation of the crystal, with a search for lower electronic states, in our DFT code (5 atoms): 609 s on 32 vCPUs (Intel Xeon).", "r²SCAN Fermi sheets at 295 K, with their orbits in a magnetic field, in our DFT code (5 atoms): 127 s on 16 vCPUs (Intel Xeon).", "r²SCAN Fermi sheets at 0 K, with their orbits in a magnetic field, in our DFT code, 2 runs (5 atoms): 23 to 66 s each on 16 vCPUs (AMD EPYC, Intel Xeon).", "PBEsol Fermi sheets at 295 K, with their orbits in a magnetic field, in our DFT code (5 atoms): 209 s on 16 vCPUs (Intel Xeon).", "LAK Fermi sheets at 295 K, with their orbits in a magnetic field, in our DFT code (5 atoms): 107 s on 16 vCPUs (Intel Xeon).", "HSE06 Fermi sheets at 295 K, with their orbits in a magnetic field, in our DFT code (5 atoms): 76 s on 16 vCPUs (AMD EPYC).", "r²SCAN with spin–orbit coupling Fermi sheets at 295 K, with their orbits in a magnetic field, in our DFT code, in which at least one calculation stopped for want of memory: 259 s on 16 vCPUs (Intel Xeon).", "r²SCAN with spin–orbit coupling Fermi sheets at 295 K, with their orbits in a magnetic field, in our DFT code (5 atoms): 191 s on 16 vCPUs (Intel Xeon).", "r²SCAN with spin–orbit coupling Fermi sheets at 295 K, for the sum over their triangles, in our DFT code (5 atoms): 139 s on 16 vCPUs (Intel Xeon)."]}